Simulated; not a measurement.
{"formula": "BaB2S4", "space_group": "Cc", "property": "pair of antisites", "of": {"defect": "B and Ba on each other's sites", "charge": 0}, "method": {"name": "r²SCAN supercell, relaxed in a fixed cell", "program": "dft", "known_error": "It wasn't checked against measurement; in our tests larger cells changed it by up to 0.52 eV, and may change it by more where the two atoms aren't neighbours or leave their sites."}, "notes": ["Only the neutral defect was calculated, though in a crystal with a gap a charged one may cost less.", "An element's sites are numbered in the order in which the structure lists them.", "The remaining notes are on the crystal's structure and ground state.", "The gap in r²SCAN is typically 20 to 30% too narrow, by our tests."], "structure": {"cell": {"a": 6.744, "b": 15.818, "c": 6.059, "beta": 110.32}, "sites": [["Ba", "4a", 0, 0.1539, 0], ["B", "4a", 0.0714, 0.481, 0.9009], ["B", "4a", 0.312, 0.1331, 0.5866], ["S", "4a", 0.1202, 0.2154, 0.5373], ["S", "4a", 0.2484, 0.4875, 0.7144], ["S", "4a", 0.3165, 0.0497, 0.7935], ["S", "4a", 0.4771, 0.1351, 0.4037]], "relaxed_in": "r²SCAN", "starting_structure": "a measured one from the Crystallography Open Database"}, "values": {"energy_to_exchange_two_nearby_atoms_eV": null}, "ground_state": {"method": "r²SCAN", "program": "dft", "energy_above_hull_meV_per_atom": 0, "magnetic_order": "none"}, "notes_on_the_results": {"notes": ["Its energy isn't settled. Of the 30 atoms over 5.1 Å away, it moves 3 by more than the 0.5 Å that is allowed. The largest such move is S's 0.80 Å, so the supercell may be too small for it, or the crystal unstable. In a supercell of 70 atoms that repeats every 11.2 Å, the calculation gave 4.02 eV for the exchange of B2–Ba (3.80 Å). A lone swap's energy in this crystal may be very different, so nothing here counts as a value. A learned potential (PET-OMat) gave DFT its first guess. B1–Ba (3.87 Å) and B2–Ba (3.70 Å) don't count, since on relaxing one of the two atoms goes back to its own site."]}, "run_times": {"this_property": ["The learned potential PET-OMat, relaxations of a supercell with an antisite pair, 2 runs (70 atoms): 94 s (5 defect positions) and 97 s (2 defect positions) on 16 vCPUs (AMD EPYC).", "r²SCAN relaxation in a fixed cell, 8 runs (70 atoms, 9 k-points): from 43 s (9 steps) to 2.3 min (30 steps) on 16 vCPUs (AMD EPYC), summing to 8.9 min.", "r²SCAN single point, 14 runs (70 atoms): from 26 s (12 k-points) to 1.7 min (9 k-points, spin-polarised) on 16 vCPUs (AMD EPYC), summing to 9.2 min.", "r²SCAN single point, 2 runs (14 atoms): 11 s (45 k-points) and 16 s (60 k-points) on 4 vCPUs (AMD EPYC).", "Together these used 5.7 vCPU-hours.", "Its runs, timed or not, include those on the perfect crystal."]}}